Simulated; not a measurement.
{"formula": "La4Mg7Ge6", "space_group": "C2/m", "property": "orbital make-up of the electronic states", "method": {"name": "r²SCAN, with Löwdin's projections of the states", "program": "our DFT code", "known_error": "In our tests on 61 crystals, our DFT code and VASP agreed within 0.05 eV on a centre and 1 point on a share nine times in ten, but another choice of orbitals often changes a share by 10 to 60% of itself, and typically moves a centre by 0.1 eV, or by 0.3 for an early metal's d and 0.7 for a metal's p."}, "notes": ["Our DFT code projects the states on free atoms' orbitals, made orthogonal by Löwdin's method, and our own script averages over energy, so counts and shares are approximate.", "A shell's centre is the mean energy of the middle 80% of its filled states, over all its element's atoms, and its marks are the means around their 10% and 90% points. Its count includes its share of the bonds, so a formally empty shell has one too.", "Energies are from the Fermi level, and states are counted down to −12 eV, or −17 for La 5d, Ge 4s and Ge 4p. A shell may have gaps between its marks, so its centre is a mean and needn't be a level. Weight in a distant band can pull a mark far out, and the centre too.", "Densities of states are of both spins, and are converged to about 5%, except beside narrow peaks and in dips. Those at the Fermi level are averaged over about 0.1 eV, so beside a steep edge they take in its tail.", "The rest of the states lies in shells that aren't named, such as most elements' outer s, or in no orbital, as between the atoms. Most metals' empty p shells aren't projected on, so their neighbours' counts and shares take in part of that weight.", "The d shell of La is wide enough to take in part of the neighbours' states, so its weight in the filled states and at the Fermi level can be too high.", "The f shell of La is empty in the free atom, so its count is mixed in from other states, and its weight in the filled states and at the Fermi level depends much on the projection."], "caution": "The crystal's structure or ground state is in some doubt; see the notes after the results.", "values": {"filled_shells": {"La 5d": {"electrons_per_atom": 2.3, "centre_eV": -2.3, "lower_mark_eV": -6.9, "upper_mark_eV": -0.4}, "La 4f": {"electrons_per_atom": 0.2, "centre_eV": -1.54, "lower_mark_eV": -4.2, "upper_mark_eV": -0.3}, "Ge 4s": {"electrons_per_atom": 1.5, "centre_eV": -8.55, "lower_mark_eV": -9.2, "upper_mark_eV": -6.1}, "Ge 4p": {"electrons_per_atom": 3.8, "centre_eV": -2.26, "lower_mark_eV": -4.1, "upper_mark_eV": -1.1}}, "states_at_the_fermi_level_per_eV_per_atom": 0.29, "mean_states_per_eV_per_atom_in_ranges_from_the_fermi_level": {"−1.5 to 0 eV": 0.37, "−0.3 to 0 eV": 0.3, "0 to 0.3 eV": 0.32, "0 to 1.5 eV": 0.5}, "shares_at_the_fermi_level_percent": {"La 5d": 60, "Ge 4p": 18, "La 4f": 5, "Ge 4s": 1, "the rest": 16}, "states_at_the_fermi_level_per_eV_per_atom_of_its_element": {"La 5d": 0.75, "La 4f": 0.063, "Ge 4s": 0.01, "Ge 4p": 0.15}}, "structure": {"cell": {"a": 16.903, "b": 4.467, "c": 12.682, "beta": 122.14}, "sites": [["La", "4i", 0.1304, 0, 0.3408], ["La", "4i", 0.2334, 0, 0.1101], ["Mg", "2a", 0, 0, 0], ["Mg", "4i", 0.1877, 0, 0.6559], ["Mg", "4i", 0.4412, 0, 0.1063], ["Mg", "4i", 0.4615, 0, 0.3627], ["Ge", "4i", 0.1043, 0, 0.8074], ["Ge", "4i", 0.352, 0, 0.4713], ["Ge", "4i", 0.3798, 0, 0.8504]], "relaxed_in": "r²SCAN", "starting_structure": "a measured one from the Crystallography Open Database"}, "ground_state": {"method": "r²SCAN", "program": "our DFT code", "energy_above_hull_meV_per_atom": 0, "magnetic_order": "ferromagnetic", "kind_of_order_is_decided_in_this_method": false}, "notes_on_the_results": {"notes": ["Within 1.5 eV of the Fermi level the density of states, per eV and atom and averaged over about 0.1 eV, is highest (0.88) at the upper end of that range. Within 1.5 eV of the Fermi level it is lowest (0.14) at −0.50 eV.", "The remaining notes are on the crystal's structure and ground state.", "The magnetic order is undecided, since a rougher run with opposed spins, which are slight within the atomic spheres, ended near or below parallel spins and wasn't followed up. DFT often gives a metal weak moments that the real one lacks, so this one's may not be real."]}, "run_times": {"this_property": ["Our DFT code, r²SCAN single point with density of states (17 atoms, 9×9×9 k-mesh, 16×16×16 k-mesh for the density of states, spin-polarised): 18 min on 16 vCPUs (AMD EPYC)."]}}